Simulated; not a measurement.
{"formula": "CsKZrS3", "space_group": "C2/c", "property": "point defect", "of": {"defect": "Zr vacancy"}, "method": {"name": "HSE06 supercell at one k-point, with the atoms held where r²SCAN+rVV10 left them after a search in PBEsol, and corrected for its size", "program": "VASP 6.6.1, with our DFT code for the band gap and the permittivities, and pydefect 0.10.1 for the correction"}, "notes": ["Charges from +4 to −4 were calculated, in a supercell of 48 atoms whose images lie 11.3 Å apart. There, at one mean-value k-point, away from Γ, VASP relaxed 67 defect structures with PBEsol, and then, with r²SCAN+rVV10, the best at each charge that the defect held. A relaxation stops, often at its first step in the second functional, once it is predicted to gain under 4 meV more in the first or 8 meV in the second, and that gain is counted. One that runs out of steps may have up to 50 meV left. The size correction (after Kumagai and Oba) uses a static permittivity of 7.5 to 14.9 by axis.", "Only the nearest neighbours are listed, so longer bonds may be left out.", "The remaining notes are on the crystal's structure and ground state.", "The gap in r²SCAN+rVV10 is typically 20 to 30% too narrow, by our tests."], "caution": "Some of these results are doubtful; see the notes after them.", "values": {"host_band_gap_eV": 3.0, "stable_charges": [2, 0, -2], "further_charges_may_be_stable": true, "transition_levels": [{"charges": "+2/0", "above_valence_band_eV": 1.3, "below_conduction_band_eV": 1.7}, {"charges": "0/-2", "above_valence_band_eV": 2.05, "below_conduction_band_eV": 0.95}]}, "structure": {"cell": {"a": 7.427, "b": 14.812, "c": 6.937, "beta": 102.75}, "sites": [["Cs", "4e", 0, 0.2561, 0.25], ["K", "4e", 0, 0.5879, 0.25], ["Zr", "4e", 0, 0.9522, 0.25], ["S", "4e", 0, 0.792, 0.25], ["S", "8f", 0.2179, 0.0408, 0.5029]], "relaxed_in": "r²SCAN+rVV10", "starting_structure": "a calculated one from the Alexandria database"}, "ground_state": {"method": "r²SCAN+rVV10", "program": "our DFT code", "energy_above_hull_meV_per_atom": 22, "magnetic_order": "none"}, "notes_on_the_results": {"notes": ["VASP then ran HSE06 on eight of the defect's structures and on the perfect cell, with the atoms held. Those are the states that were stable in r²SCAN or might become so, and the hybrid hasn't tested any other charge. The valence-band top is the perfect cell's highest level, moved by r²SCAN's step from its k-point to the true top, and the gap of 3.0 eV is HSE06's by our DFT code.", "As the Fermi level rises through the gap, the defect's charge goes from +2 to 0, then −2. (+2/0) lies 1.30 eV above the valence-band top and 1.70 eV below the conduction-band bottom. It takes more than one electron at once (negative U), and there the charge +1 lies 0.39 eV higher. (0/−2) lies 2.05 eV above the valence-band top and 0.95 eV below the conduction-band bottom. It takes more than one electron at once (negative U), and there the charge −1 lies 0.36 eV higher.", "Counting from the valence-band top, the study from r²SCAN+rVV10's energies, in the same gap, has (+2/0) at 1.09 eV; (0/−2) at 1.97 eV; (−2/−4) at 2.85 eV.", "At a charge of −2, one S atom nearby moves 2.7 Å, into the empty site, and then has 1 S at 2.08 Å and 1 Zr at 2.49 Å, while one other S atom moves 1.6 Å away from the site. At a charge of 0, one S atom nearby moves 2.2 Å, into the empty site, and then has 2 S at 2.11 Å. At a charge of +2, one S atom nearby moves 2.3 Å, into the empty site, and then has 1 S at 2.08 Å, while one other S atom moves 1.3 Å away from the site, and 6 atoms have between them formed 3 S–S bonds of 2.09 Å.", "At a charge of +4, +2, 0, −2 and −4 at least one starting structure didn't settle, or rearranged the whole cell, and is left out. At a charge of −2 or above, the vacancy's holes can bond the anions around it in many ways. So further starting structures brought those anions together, or moved one towards the empty site. The most promising new structures, if any, were also relaxed in r²SCAN+rVV10, and count where it finds them clearly lower. A still lower one isn't ruled out.", "The study in r²SCAN has these doubts, which the hybrid hasn't tested. With the Fermi level at the conduction-band bottom, K on Zr's site and a distant vacancy of K together cost 1.5 eV less, so there this vacancy may turn into such a pair.", "HSE06 often makes so wide a gap too narrow, by a few tenths of an eV or, in the widest, by over 2 eV, so levels may lie further from one edge or both than is given, and one just inside the true gap may be missed."], "on_the_method": {"known_error": "This sort of defect wasn't checked systematically, but donors' levels deeper than 0.1 eV were 0.3 eV from measured ones on average, and anion vacancies' 0.5 eV."}}, "run_times": {"this_property": ["Our DFT code, r²SCAN single point, 2 runs (12 atoms): 10 s (24 k-points) and 27 s (120 k-points) on 4 vCPUs (Intel Xeon).", "Our DFT code, r²SCAN single point with band energies (12 atoms, 24 k-points, bands at 82 k-points): 7 s on 16 vCPUs (AMD EPYC).", "Our DFT code, r²SCAN single point with band energies, 2 runs (12 atoms): 17 s (60 k-points, bands at 4 k-points) and 24 s (24 k-points, bands at 40 k-points) on 4 vCPUs (Intel Xeon).", "Our DFT code, HSE06 single point with band energies (12 atoms, 24 k-points, bands at 2 k-points): 57 s on 16 vCPUs (AMD EPYC).", "Our DFT code, r²SCAN DFPT Γ-point phonons, permittivity and Born charges with their ground state (12 atoms, 45 k-points, further k-points of its own for the field's response): 44 s on 16 vCPUs (AMD EPYC).", "pydefect, finite-size charge corrections, 71 runs: 1 to 3 s each on 4 vCPUs, summing to 2.5 min.", "Its runs, timed or not, include those on the perfect crystal, and the semilocal search for the defect's structures."]}}